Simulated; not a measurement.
{"formula": "Na3TbEr2S6", "space_group": "C2/m", "property": "band gap", "method": {"name": "HSE06, without phonons or spin–orbit coupling", "program": "our DFT code", "known_error": "In our tests on six semiconductors with 4f electrons in the core, HSE06's gap was narrower than the measured one, mostly an edge of absorption, by 0.35 eV on average and by up to 0.6."}, "notes": ["HSE06's band edges were sought on its k-mesh, at points where the ground state's bands lie at or near their edges, and where its own levels pointed to a narrower gap. So a place that symmetry doesn't fix is usually taken from those bands, and is only rough.", "Real 4f levels can lie within the gap, and absorb light below it.", "Coordinates of k are in the reciprocal axes of the conventional cell.", "The remaining notes are on the crystal's structure and ground state.", "Tb and Er are calculated as trivalent, with their 4f electrons held in the core, so those moments and levels are left out. Their PAW files are pslibrary's, regenerated with an added f projector that was set by agreement with VASP."], "values": {"band_gap_eV": 3.22, "gap_type": "indirect", "valence_top_at": "Γ", "conduction_bottom_at": "zone-boundary point k = (0.5, 0.5, −0.5)", "least_direct_gap_eV": 3.62, "least_direct_gap_at": "near k = (0, 0.86, 0.01)"}, "structure": {"cell": {"a": 6.843, "b": 11.853, "c": 6.996, "beta": 109.04}, "sites": [["Na", "2a", 0, 0, 0], ["Na", "4g", 0, 0.3335, 0], ["Tb", "2d", 0, 0.5, 0.5], ["Er", "4h", 0, 0.1667, 0.5], ["S", "4i", 0.2389, 0, 0.7274], ["S", "8j", 0.2442, 0.3316, 0.7272]], "relaxed_in": "r²SCAN", "starting_structure": "a calculated one from the Alexandria database"}, "ground_state": {"method": "r²SCAN", "program": "our DFT code", "energy_above_hull_meV_per_atom": 0, "band_gap_eV": 2.68, "magnetic_order_without_4f_moments": "none"}, "run_times": {"this_property": ["Our DFT code, HSE06 single point with band energies (12 atoms, 36 k-points, bands at 5 k-points): 74 s on 16 vCPUs (AMD EPYC)."]}}